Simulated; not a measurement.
{"formula": "Y5Te8", "space_group": "C2/m", "property": "relaxed structure and formation energy", "method": {"name": "r²SCAN+rVV10", "program": "dft", "known_error": "On compounds with a large volume per atom in our tests, it missed measured formation enthalpies by 0.06 eV per atom and volumes by 1.7% on average. Its competing phases and elements may have used any of our builds. Put on one zero, their energies agreed within 0.13 meV per atom in nine of ten, but about one magnetic run in fifty ended in another state."}, "notes": ["A learned potential took the relaxation's first steps, and DFT finished it. No distortion of lower symmetry was looked for, except any that an order of spins or orbitals brings, so the crystal may be unstable against one.", "The values with spin–orbit coupling rest on a further run, with no atom moved. All the others leave it out.", "The hull is built from a list of measured and predicted phases of these elements, in the same method. Most of those were relaxed by a learned potential and then loosely by DFT, which in a few left the potential's cell as it was.", "In our tests the cohesive energies of 22 transition metals missed by 0.4 eV per atom on average, and a compound carries its elements' errors in proportion.", "The states at the Fermi level are averaged over about 0.1 eV.", "A label such as Y1 counts that element's sites, in the structure's order.", "The formation energy is relative to hcp Y (ferromagnetic in r²SCAN+rVV10, unlike the real metal; the moments lower that metal by about 40 meV per Y atom) and trigonal Te.", "Our list of phases has no other structure of this formula, so none was compared."], "structure": {"cell": {"a": 14.29, "b": 8.664, "c": 10.23, "beta": 133.11}, "sites": [["Y", "2a", 0, 0, 0], ["Y", "4h", 0, 0.2612, 0.5], ["Y", "4i", 0.2695, 0, 0.0087], ["Te", "4i", 0.029, 0, 0.3241], ["Te", "4i", 0.4501, 0, 0.663], ["Te", "8j", 0.2095, 0.2423, 0.1718]], "relaxed_in": "r²SCAN+rVV10", "before_relaxation": {"source": "a calculated one from the Alexandria database", "space_group": "C2/m", "cell": {"a": 14.571, "b": 8.689, "c": 10.367, "beta": 133.59}, "sites": [["Y", "2a", 0, 0, 0], ["Y", "4h", 0, 0.2608, 0.5], ["Y", "4i", 0.2678, 0, 0.0085], ["Te", "4i", 0.0277, 0, 0.3228], ["Te", "4i", 0.4533, 0, 0.6634], ["Te", "8j", 0.2102, 0.2419, 0.1709]]}}, "values": {"formation_energy_eV_per_atom": -1.541, "energy_above_hull_meV_per_atom": 82, "cohesive_energy_eV_per_atom": 4.75, "band_gap_eV": 0.0, "states_at_fermi_level_per_eV_per_atom": 0.41, "unenhanced_sommerfeld_coefficient_mJ_per_K2_per_mol_of_atoms": 0.96, "density_g_per_cm3": 5.26, "volume_Å3_per_atom": 35.57, "magnetic_order": "none", "formation_energy_with_spin_orbit_eV_per_atom": -1.542, "band_gap_with_spin_orbit_eV": 0.0, "states_at_fermi_level_with_spin_orbit_per_eV_per_atom": 0.29, "dimensions_of_bonding": 3, "is_polar": false, "nearest_neighbours_Å": {"Y–Te": 2.99}, "neighbours": {"Y1": "6 Te (4 at 3.04 and 2 at 3.05 Å) [YTe₆ octahedron]", "Y2": "6 Te (2 at 3.03, 2 at 3.08 and 2 at 3.09 Å) [YTe₆ octahedron, angles 86 to 94°]", "Y3": "6 Te at 2.99 to 3.15 Å [YTe₆ octahedron, angles 84 to 95°]", "Te1": "4 Y (1 at 3.05, 2 at 3.09 and 1 at 3.15 Å)", "Te2": "3 Y (1 at 2.99 and 2 at 3.03 Å)", "Te3": "4 Y (2 at 3.04, 1 at 3.08 and 1 at 3.14 Å)"}, "shortest_distances_of_other_pairs_Å": {"Y–Y": 3.79}, "lowest_mixture_of_other_formulas": [{"formula": "Y2Te3", "space_group": "Fddd", "share_of_atoms": 0.897, "formation_energy_eV_per_atom": -1.685, "structure_is_from": "the Materials Project"}, {"formula": "YTe3", "space_group": "Cmcm", "share_of_atoms": 0.103, "formation_energy_eV_per_atom": -1.081, "structure_is_from": "the Materials Project"}], "energy_above_that_mixture_meV_per_atom": 82}, "notes_on_the_results": {"notes": ["Through its 6 Te, Y1 shares faces with 2 Y, and corners with 12 Y (Y–Te–Y 128 to 133°). Through its 6 Te, Y2 shares edges with 6 Y, and corners with 4 Y (Y–Te–Y 131 to 133°). Through its 6 Te, Y3 shares a face with 1 Y, edges with 6 Y, and corners with 2 Y (Y–Te–Y 128°).", "No lower state came from starting with parallel spins."]}, "run_times": {"relaxation_and_ground_state": ["The learned potential PET-MAD, first guess at the structure, which DFT may not use (13 atoms): 11 s on 4 vCPUs (AMD EPYC).", "r²SCAN+rVV10 single point, 4 runs (13 atoms): from 17 s (72 k-points, light settings) to 60 s (72 k-points, spin-polarised, light settings) on 4 vCPUs, summing to 2.0 min.", "r²SCAN+rVV10 relaxation, 2 runs (13 atoms): 4 s (192 k-points, 4 steps) and 4 s (96 k-points, 6 steps) on one H100 GPU.", "r²SCAN+rVV10 single point with band energies (13 atoms, 96 k-points, bands at 171 k-points): 21 s on 16 vCPUs (AMD EPYC).", "r²SCAN+rVV10 single point with density of states (13 atoms, 45 k-points, 360-point k-mesh for the density of states): 15 s on 16 vCPUs (Intel Xeon).", "r²SCAN+rVV10+SOC single point with density of states (13 atoms, 45 k-points, 360-point k-mesh for the density of states): 46 s on 16 vCPUs (AMD EPYC).", "Together these used 31 vCPU-minutes and 8 s of an H100."]}}